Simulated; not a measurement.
{"formula": "VNi14Ge", "space_group": "P4/mmm", "property": "electric field gradients and quadrupole couplings", "method": {"name": "r²SCAN", "program": "our DFT code", "known_error": "In our tests on 74 crystals, none a known magnet or with a U, 83 quadrupole couplings lay typically 10% from the measured ones, but small ones can be far off, and in four salts with nearly degenerate d orbitals Fe's Mössbauer splittings were mostly 1.6 to 3 times too large."}, "notes": ["The gradients are for atoms at rest. Vzz is the tensor's principal value of largest size. A coupling is the size of eQVzz/h, for the isotope's tabulated quadrupole moment Q (Stone, IAEA, INDC(NDS)-0833, 2021). A site's number counts its element's sites in the structure's order.", "The gradients are those of the magnetic state, whose order, uneven filling of the orbitals or slight distortion can give a site a gradient or an asymmetry that the structure's symmetry forbids. Where it makes a site's atoms differ, the largest is given. An NQR line leaves out the hyperfine field of that order, which would split it.", "The remaining notes are on the crystal's structure and ground state.", "r²SCAN can give a metal moments that are too large, or that the real one lacks, and can choose the wrong order."], "caution": "Some of these results are doubtful; see the notes after them.", "structure": {"cell": {"a": 4.967, "c": 6.975}, "sites": [["V", "1a", 0, 0, 0], ["Ni", "1b", 0, 0, 0.5], ["Ni", "1d", 0.5, 0.5, 0.5], ["Ni", "2e", 0, 0.5, 0.5], ["Ni", "2f", 0, 0.5, 0], ["Ni", "8r", 0.249, 0.249, 0.2521], ["Ge", "1c", 0.5, 0.5, 0]], "relaxed_in": "r²SCAN", "starting_structure": "a calculated one from the Alexandria database"}, "values": {"sites": {"V": {"Vzz_1e21_V_per_m2": -1.12, "asymmetry": 0.0, "Vzz_axis": "along c", "isotope": "51V", "quadrupole_coupling_size_MHz": 1.41, "highest_NQR_line_MHz": 0.301}, "Ni1": {"Vzz_1e21_V_per_m2": 2.33, "asymmetry": 0.0, "isotope": "61Ni", "quadrupole_coupling_size_MHz": 9.14, "highest_NQR_line_MHz": 4.57}, "Ni2": {"Vzz_1e21_V_per_m2": -1.81, "asymmetry": 0.0, "isotope": "61Ni", "quadrupole_coupling_size_MHz": 7.08, "highest_NQR_line_MHz": 3.54}, "Ni3": {"Vzz_1e21_V_per_m2": -1.64, "asymmetry": 0.26, "isotope": "61Ni", "quadrupole_coupling_size_MHz": 6.43, "highest_NQR_line_MHz": 3.25}, "Ni4": {"Vzz_1e21_V_per_m2": -3.63, "asymmetry": 0.18, "isotope": "61Ni", "quadrupole_coupling_size_MHz": 14.2, "highest_NQR_line_MHz": 7.15}, "Ni5": {"Vzz_1e21_V_per_m2": 1.3, "asymmetry": 0.23, "isotope": "61Ni", "quadrupole_coupling_size_MHz": 5.1, "highest_NQR_line_MHz": 2.57}, "Ge": {"Vzz_1e21_V_per_m2": -0.24, "asymmetry": 0.0, "isotope": "73Ge", "quadrupole_coupling_size_MHz": 1.13, "highest_NQR_line_MHz": 0.188}}}, "ground_state": {"method": "r²SCAN", "program": "our DFT code", "energy_above_hull_meV_per_atom": 37, "magnetic_order": "ferrimagnetic"}, "notes_on_the_results": {"notes": ["By Löwdin's projections, V's d orbitals hold 3.93 electrons, and dxy + dx²−y² − (dxz + dyz)/2 − dz² is −0.04, with z along the axis of Vzz. These counts move charge from anions to cations, so they compare only between sites with like neighbours, and to about 0.03 electron. A positive imbalance makes Vzz more positive, but uneven p orbitals, which aren't counted, often outweigh it.", "The gradient at Ni1, Ni2, Ni3, Ni4 and Ni5 is less sure than the known error says. In our repeats of gradients over 0.3 × 10²¹ V/m² that passed our other checks, our DFT code's and VASP's sizes differed by over a quarter at 17 of 48 sites of Ni and 12 of 44 of Ir, against 4% of all others.", "At Ni1, Ni2, Ni3, Ni4, Ni5 and Ge, a coarser mesh of k-points may change the gradient by up to a quarter, or by 0.04 × 10²¹ V/m² where it is small."]}, "run_times": {"this_property": ["Our DFT code, r²SCAN single point with electric field gradients, 2 runs (16 atoms, spin-polarised): 77 s (1,134 k-points) and 79 s (490 k-points) on 16 vCPUs.", "Our DFT code, r²SCAN single point (16 atoms, 1,210 k-points, spin-polarised): 1.7 min on 16 vCPUs (AMD EPYC).", "Together these used 69 vCPU-minutes."]}}